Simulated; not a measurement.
{"formula": "Cr3B2", "space_group": "P4/mbm", "property": "surface energy and work function", "of": {"face": "(1 1 0)", "terminations": ["Cr, with 2 Cr at 0.57 Å beneath it as cut", "B, with Cr2B2 at 0.90 Å beneath it as cut"], "pattern": "1 of 2 that end so"}, "method": {"name": "r²SCAN on a slab", "program": "dft"}, "notes": ["The cut breaks 44.2 Cr–B (2.18 to 2.24 Å) and 39.8 Cr–Cr (2.50 to 2.90 Å) bonds per nm², for the two new faces together.", "The slab's two sides differ, so its energy and stress are their means, and any pair of numbers is in the order of the terminations.", "The slab is bare and stoichiometric. A learned potential (PET-OMat) chose its cut and starting positions, from which r²SCAN relaxed it, with its middle held.", "The remaining notes are on the crystal's structure and ground state.", "r²SCAN puts the magnetic metals Cr, Fe and Co too low in energy beside many of their compounds, so one that has been made can seem unstable, most of all where that element is among its competing phases.", "r²SCAN can give a metal moments that are too large, or that the real one lacks, and can choose the wrong order."], "caution": "Some of these results are doubtful; see the notes after them.", "structure": {"cell": {"a": 5.561, "c": 2.874}, "sites": [["Cr", "2a", 0, 0, 0], ["Cr", "4h", 0.1766, 0.6766, 0.5], ["B", "4g", 0.3853, 0.8853, 0]], "relaxed_in": "r²SCAN", "starting_structure": "a calculated one, made by putting other elements into a structure from the Materials Project or the Crystallography Open Database and relaxing it with the learned potential PET-OMat", "slab": {"atoms": 40, "thickness_A": 15.7, "surface_cell": {"a": 2.87, "b": 7.86, "gamma": 90.0}}}, "values": {"mean_surface_energy_J_per_m2": null, "work_function_eV": null}, "ground_state": {"method": "r²SCAN", "program": "dft", "energy_above_hull_meV_per_atom": 34, "magnetic_order": "ferrimagnetic"}, "notes_on_the_results": {"notes": ["The slab, or the cell that it's set against, may not have kept the crystal's state of spins and orbitals. So its figures are unreliable, and none is given as a value.", "The remaining notes are on the crystal's structure and ground state.", "In its magnetic order, a distortion shifts atoms by up to 0.01 Å, which is averaged out in the structure that is given."], "on_the_method": {"known_error": "None applies, since it gives no value."}}, "run_times": {"this_property": ["The learned potential PET-OMat, first guess at the structure, which DFT may not use (20 atoms): 7 s on 4 vCPUs (Intel Xeon).", "The learned potential PET-OMat, screening and relaxations of candidate slabs, 4 runs: from 90 s (at most 96 atoms, 1 face) to 3.1 min (at most 145 atoms, 6 faces) on 16 vCPUs, summing to 7.9 min.", "r²SCAN relaxation in a fixed cell, 5 runs (spin-polarised, cell with vacuum): from 87 s (40 atoms, 65 k-points, 5 steps) to 8.8 min (120 atoms, 16 k-points, 6 steps) on 16 vCPUs (AMD EPYC), summing to 18 min.", "r²SCAN single point, 8 runs (spin-polarised): from 48 s (20 atoms, 1,197 k-points) to 7.8 min (120 atoms, 36 k-points, cell with vacuum) on 16 vCPUs (AMD EPYC), summing to 20 min.", "Together these used 12 vCPU-hours.", "These runs were for 5 cuts of its faces together."]}}